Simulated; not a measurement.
{"formula": "Zr4InGe7", "space_group": "I-4m2", "property": "Bader charges", "method": {"name": "r²SCAN, with Bader's analysis of the density", "program": "our DFT code", "known_error": "In our tests on over 100 crystals, our DFT code's and VASP's mean charges of an element differed by 0.01 e in the median, and by about 0.3 e at most, in perchlorates, where our DFT code's match a calculation with all the electrons."}, "notes": ["Sites are numbered by element in the order of the structure's list, and are given only where an element's atoms differ by 0.05 e or more.", "A Bader charge is not an oxidation state: in a salt it's usually smaller, and in an alloy it also counts how the atoms share the space.", "Our own script averages the atoms' charges, and gives any maximum of the density on a bond between two like atoms of a non-metal or metalloid to those atoms.", "Electrons between the atoms, as in an electride, count as an atom's unless the density has a maximum there."], "structure": {"cell": {"a": 3.839, "c": 30.437}, "sites": [["Zr", "4e", 0, 0, 0.1787], ["Zr", "4f", 0, 0.5, 0.0768], ["In", "2a", 0, 0, 0], ["Ge", "2b", 0, 0, 0.5], ["Ge", "2c", 0, 0.5, 0.25], ["Ge", "2d", 0, 0.5, 0.75], ["Ge", "4e", 0, 0, 0.3452], ["Ge", "4f", 0, 0.5, 0.5953]], "relaxed_in": "r²SCAN", "starting_structure": "a calculated one, made by putting other elements into a structure from the Materials Project or the Crystallography Open Database and relaxing it with the learned potential PET-OMat"}, "values": {"mean_charges_e": {"Zr": 1.43, "In": -0.05, "Ge": -0.81}, "charges_of_unlike_sites_e": {"Zr1": 1.47, "Zr2": 1.39, "Ge1": -0.8, "Ge2": -0.56, "Ge3": -0.59, "Ge4": -0.94, "Ge5": -0.91}, "mean_basin_volumes_Å3": {"Zr": 14.8, "In": 19.9, "Ge": 20.7}}, "ground_state": {"method": "r²SCAN", "program": "our DFT code", "energy_above_hull_meV_per_atom": 21, "magnetic_order": "none"}, "run_times": {"this_property": ["Our DFT code, r²SCAN single point with Bader charges (12 atoms, 400 k-points): 46 s on 4 vCPUs (AMD EPYC)."]}}